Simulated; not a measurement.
{"formula": "C11H16O3", "space_group": "C222_1", "property": "relaxed structure and formation energy", "method": {"name": "r²SCAN+rVV10", "program": "dft", "known_error": "On molecular and organic crystals with hydrogen in our tests, none with a Hubbard U, it put 14 formation energies 0.1 eV per atom below their measured enthalpies, and made volumes 5% too small, on average. Its competing phases and elements may have used any of our builds. Put on one zero, their energies agreed within 0.13 meV per atom in nine of ten, but about one magnetic run in fifty ended in another state."}, "notes": ["The hull is built from a list of measured and predicted phases of these elements, in the same method. Most of those were relaxed by a learned potential and then loosely by DFT, which in a few left the potential's cell as it was.", "The formation energy leaves out zero-point energy, which matters with so much hydrogen.", "The cohesive energy is relative to free atoms, and not to free molecules.", "An organic compound can lie far above the hull and still keep, since its bonds change only over high barriers.", "The groups are judged by their atoms' distances, and leave out bonds to metals.", "A label such as C1 counts that element's sites, in the structure's order.", "The formation energy is relative to graphite, H₂ molecules and O₂ molecules.", "Our list of phases has no other structure of this formula, so none was compared.", "In a crystal of molecules, the gap in r²SCAN+rVV10 was typically 35 to 45% narrower than by G₀W₀ in our tests."], "structure": {"cell": {"a": 7.553, "b": 9.828, "c": 12.216}, "sites": [["C", "4a", 0.1599, 0, 0], ["C", "8c", 0.1235, 0.0779, 0.5034], ["C", "8c", 0.1397, 0.1467, 0.3915], ["C", "8c", 0.2097, 0.4125, 0.8233], ["C", "8c", 0.2412, 0.436, 0.1947], ["C", "8c", 0.248, 0.3621, 0.0852], ["H", "8c", 0.0152, 0.1323, 0.3467], ["H", "8c", 0.0825, 0.397, 0.8646], ["H", "8c", 0.1169, 0.3657, 0.0472], ["H", "8c", 0.1369, 0.392, 0.2455], ["H", "8c", 0.135, 0.0792, 0.7397], ["H", "8c", 0.1563, 0.2559, 0.4046], ["H", "8c", 0.2017, 0.3587, 0.7452], ["H", "8c", 0.2185, 0.2455, 0.5944], ["O", "4a", 0.3196, 0, 0], ["O", "8c", 0.0599, 0.1004, 0.9584]], "relaxed_in": "r²SCAN+rVV10", "before_relaxation": {"source": "a measured one from the Crystallography Open Database", "space_group": "C222_1", "cell": {"a": 7.679, "b": 10.275, "c": 12.433}, "sites": [["C", "4a", 0.1505, 0, 0], ["C", "8c", 0.1275, 0.0743, 0.5029], ["C", "8c", 0.1445, 0.1392, 0.3934], ["C", "8c", 0.2094, 0.4183, 0.8263], ["C", "8c", 0.2406, 0.4381, 0.1906], ["C", "8c", 0.2476, 0.368, 0.0842], ["H", "8c", 0.0355, 0.13, 0.3547], ["H", "8c", 0.0989, 0.4055, 0.8626], ["H", "8c", 0.1317, 0.3676, 0.0533], ["H", "8c", 0.1478, 0.402, 0.2343], ["H", "8c", 0.1504, 0.0743, 0.7287], ["H", "8c", 0.1659, 0.2314, 0.4036], ["H", "8c", 0.2041, 0.3745, 0.7572], ["H", "8c", 0.2194, 0.2217, 0.5972], ["O", "4a", 0.3055, 0, 0], ["O", "8c", 0.0521, 0.096, 0.9601]]}}, "values": {"formation_energy_eV_per_atom": -0.323, "energy_above_hull_meV_per_atom": 104, "cohesive_energy_eV_per_atom": 4.68, "band_gap_eV": 6.48, "gap_is_direct": true, "least_direct_gap_eV": 6.48, "density_g_per_cm3": 1.44, "volume_Å3_per_atom": 7.56, "magnetic_order": "none", "covalent_groups_of_non_metals_per_formula_unit": {"C11H16O3": 1}, "dimensions_of_bonding": 0, "is_polar": false, "nearest_neighbours_Å": {"C–H": 1.09, "C–O": 1.21}, "neighbours": {"C1": "3 O (1 at 1.21 and 2 at 1.34 Å)", "C2": "1 O at 1.48 Å and 3 C (1 at 1.51 and 2 at 1.53 Å)", "C3, C4, C5 and C6": "2 H at 1.09 to 1.10 Å (106 to 107° apart) and 2 C at 1.51 to 1.53 Å (C–C–C 110 to 115°)", "H1, H2, H3, H4, H5, H6, H7 and H8": "1 C at 1.09 to 1.10 Å", "O1": "1 C at 1.21 Å", "O2": "2 C at 1.34 and 1.48 Å (107° apart)"}, "lowest_mixture_of_other_formulas": [{"formula": "CH4", "space_group": "I-43m", "share_of_atoms": 0.417, "formation_energy_eV_per_atom": -0.258, "structure_is_from": "the Materials Project"}, {"formula": "H2O", "space_group": "R-3", "share_of_atoms": 0.3, "formation_energy_eV_per_atom": -1.067, "structure_is_from": "the Materials Project"}, {"formula": "C", "share_of_atoms": 0.283}], "energy_above_that_mixture_meV_per_atom": 104}, "measured": ["Measured at 291 K: a = 7.679 Å, b = 10.275 Å and c = 12.433 Å (Mehta and Sen, Crystal Growth & Design, 2011; COD 4501049). The relaxed volume is 7.6% smaller. In the measured cell, the relaxed fractional coordinates put every atom but H within 0.11 Å of its measured place, and every H within 0.27 Å. A measured place of H is often rough, above all where it was found with X-rays, which hardly see H and put it too near the atom that it is bonded to."], "notes_on_the_results": {"notes": ["DFT reaches this structure both by itself and after a learned potential has taken the relaxation's first steps. No distortion of lower symmetry was looked for, except any that an order of spins or orbitals brings, so the crystal may be unstable against one.", "Its volume ends 8% smaller than in the measured structure from which it began. The calculation leaves out thermal and zero-point expansion.", "The strongest bonds, judged by their lengths, form separate C₁₁H₁₆O₃ groups, and the shortest contact between those is H–H at 2.06 Å. Between atoms other than H it is C–O at 3.32 Å.", "No moments survive from a start with parallel spins.", "The band gap is direct, at a point near k = (0.09, 1, 0). Here k is in the reciprocal axes of the conventional cell."]}, "run_times": {"relaxation_and_ground_state": ["The learned potential PET-MAD, first guess at the structure, which DFT may not use (60 atoms): 40 s on 4 vCPUs (AMD EPYC).", "r²SCAN+rVV10 single point, 2 runs (60 atoms, 18 k-points, spin-polarised): 17 to 24 s each on 16 vCPUs.", "r²SCAN+rVV10 relaxation, 3 runs (60 atoms): from 19 s (96 k-points, 2 steps) to 35 s (16 k-points, 9 steps) on 16 vCPUs, summing to 79 s.", "r²SCAN+rVV10 single point with band energies, 3 runs (60 atoms, 18 k-points): from 9 s (bands at 12 k-points) to 19 s (bands at 54 k-points) on 16 vCPUs (AMD EPYC), summing to 37 s.", "Together these used 45 vCPU-minutes."]}}